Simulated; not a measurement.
{"formula": "RbVOF3", "space_group": "Pbam", "property": "infrared spectrum", "method": {"name": "r²SCAN+U (U = 1 eV on V), from the harmonic vibrations at Γ and the Born charges, with those charges from Berry phases, and with the electronic permittivity in HSE06", "program": "dft", "known_error": "In our tests of r²SCAN on 200 measured infrared and Raman lines of 41 crystals, half of the frequencies were within 1.6% and nine in ten within 7%, soft ones worst, but no intensity was compared with a measurement; none of those tests was on a magnet."}, "notes": ["In our tests HSE06's electronic permittivity was 5% below the measured one in MnO, and 7 to 25% below PBEsol+U's in four oxides.", "By symmetry, the optical modes are 12Ag + 12B1g + 6B2g + 6B3g, seen in Raman spectra alone; 5B1u + 11B2u + 11B3u, seen in infrared spectra alone; and 6Au, seen in neither.", "Only a few kinds of bond are examined in naming a mode's motion, so it may also stretch others.", "The magnetic order has less symmetry than the atoms, and the modes are averaged over its domains, so any splitting that it causes is left out.", "The lines are at their harmonic, transverse frequencies. Stability away from Γ wasn't calculated. Intensities are areas, averaged over directions and for a mole of the formula as it's written. A relative one has the largest as 100, and is null where symmetry forbids the line. Brackets give the direction of the field that is absorbed. Only the main shares of the kinetic energy are given.", "The remaining notes are on the crystal's structure and ground state.", "In our tests on five chlorides and bromides, the gap in r²SCAN with a U was up to 1.5 eV too narrow. We have tested no fluoride, whose gap may be several eV too narrow.", "r²SCAN+U can choose the wrong magnetic order, or give one to a crystal that really has none.", "A U can give moments to a compound with one d electron that really has none, as it does the metal SrVO₃, and VO₂, whose ions really pair."], "values": {"infrared_active_lines": 27, "strongest_line_cm-1": 496, "its_intensity_km_per_mol": 440, "total_intensity_km_per_mol": 1936, "highest_polar_longitudinal_frequency_cm-1": 1058, "lines": [{"frequency_cm-1": 42, "symmetry": "B2u (∥ b)", "relative_intensity": 0, "raman_active": false, "kinetic_energy": "V 36%, F 36%, Rb 16%"}, {"frequency_cm-1": 51, "symmetry": "Ag", "relative_intensity": null, "raman_active": true, "kinetic_energy": "Rb 89%"}, {"frequency_cm-1": 55, "symmetry": "Ag", "relative_intensity": null, "raman_active": true, "kinetic_energy": "Rb 46%, F 22%, V 18%"}, {"frequency_cm-1": 59, "symmetry": "Au", "relative_intensity": null, "raman_active": false, "kinetic_energy": "F 32%, V 31%, Rb 26%"}, {"frequency_cm-1": 61, "symmetry": "B3u (∥ a)", "relative_intensity": 4, "raman_active": false, "kinetic_energy": "Rb 63%, F 17%"}, {"frequency_cm-1": 63, "symmetry": "B3g", "relative_intensity": null, "raman_active": true, "kinetic_energy": "Rb 94%"}, {"frequency_cm-1": 66, "symmetry": "B1g", "relative_intensity": null, "raman_active": true, "kinetic_energy": "Rb 82%"}, {"frequency_cm-1": 69, "symmetry": "B2g", "relative_intensity": null, "raman_active": true, "kinetic_energy": "Rb 98%"}, {"frequency_cm-1": 71, "symmetry": "Au", "relative_intensity": null, "raman_active": false, "kinetic_energy": "Rb 71%"}, {"frequency_cm-1": 77, "symmetry": "B3u (∥ a)", "relative_intensity": 3, "raman_active": false, "kinetic_energy": "Rb 73%"}, {"frequency_cm-1": 77, "symmetry": "B2u (∥ b)", "relative_intensity": 3, "raman_active": false, "kinetic_energy": "Rb 73%"}, {"frequency_cm-1": 86, "symmetry": "Ag", "relative_intensity": null, "raman_active": true, "kinetic_energy": "Rb 62%, F 21%"}, {"frequency_cm-1": 89, "symmetry": "B1g", "relative_intensity": null, "raman_active": true, "kinetic_energy": "F 36%, V 24%, Rb 23%"}, {"frequency_cm-1": 93, "symmetry": "B3u (∥ a)", "relative_intensity": 0, "raman_active": false, "kinetic_energy": "F 39%, V 33%, Rb 20%"}, {"frequency_cm-1": 94, "symmetry": "B2g", "relative_intensity": null, "raman_active": true, "kinetic_energy": "V 45%, F 41%", "motion": "shifts VO groups"}, {"frequency_cm-1": 96, "symmetry": "B3g", "relative_intensity": null, "raman_active": true, "kinetic_energy": "V 45%, F 41%", "motion": "shifts VO groups"}, {"frequency_cm-1": 97, "symmetry": "B1u (∥ c)", "relative_intensity": 5, "raman_active": false, "kinetic_energy": "Rb 59%, V 20%, F 18%"}, {"frequency_cm-1": 102, "symmetry": "B1g", "relative_intensity": null, "raman_active": true, "kinetic_energy": "Rb 88%"}, {"frequency_cm-1": 103, "symmetry": "B2u (∥ b)", "relative_intensity": 8, "raman_active": false, "kinetic_energy": "Rb 62%, F 22%"}, {"frequency_cm-1": 137, "symmetry": "B2u (∥ b)", "relative_intensity": 0, "raman_active": false, "kinetic_energy": "F 58%, O 36%"}, {"frequency_cm-1": 141, "symmetry": "Ag", "relative_intensity": null, "raman_active": true, "kinetic_energy": "F 61%, O 21%, V 16%"}, {"frequency_cm-1": 147, "symmetry": "B3u (∥ a)", "relative_intensity": 0, "raman_active": false, "kinetic_energy": "F 57%, O 40%"}, {"frequency_cm-1": 155, "symmetry": "B1g", "relative_intensity": null, "raman_active": true, "kinetic_energy": "F 55%, O 30%"}, {"frequency_cm-1": 175, "symmetry": "B1g", "relative_intensity": null, "raman_active": true, "kinetic_energy": "F 59%, V 33%"}, {"frequency_cm-1": 175, "symmetry": "Ag", "relative_intensity": null, "raman_active": true, "kinetic_energy": "F 55%, V 33%"}, {"frequency_cm-1": 184, "symmetry": "B2g", "relative_intensity": null, "raman_active": true, "kinetic_energy": "F 62%, O 38%"}, {"frequency_cm-1": 186, "symmetry": "B3g", "relative_intensity": null, "raman_active": true, "kinetic_energy": "F 58%, O 36%"}, {"frequency_cm-1": 190, "symmetry": "B1u (∥ c)", "relative_intensity": 0, "raman_active": false, "kinetic_energy": "F 78%, O 21%"}, {"frequency_cm-1": 194, "symmetry": "Au", "relative_intensity": null, "raman_active": false, "kinetic_energy": "F 77%, O 22%"}, {"frequency_cm-1": 205, "symmetry": "B3u (∥ a)", "relative_intensity": 0, "raman_active": false, "kinetic_energy": "F 85%"}, {"frequency_cm-1": 206, "symmetry": "B3g", "relative_intensity": null, "raman_active": true, "kinetic_energy": "F 82%"}, {"frequency_cm-1": 207, "symmetry": "B2g", "relative_intensity": null, "raman_active": true, "kinetic_energy": "F 81%"}, {"frequency_cm-1": 212, "symmetry": "B2u (∥ b)", "relative_intensity": 0, "raman_active": false, "kinetic_energy": "F 89%"}, {"frequency_cm-1": 219, "symmetry": "B1g", "relative_intensity": null, "raman_active": true, "kinetic_energy": "F 69%, O 29%"}, {"frequency_cm-1": 223, "symmetry": "Au", "relative_intensity": null, "raman_active": false, "kinetic_energy": "F 51%, O 47%"}, {"frequency_cm-1": 223, "symmetry": "B1u (∥ c)", "relative_intensity": 0, "raman_active": false, "kinetic_energy": "F 51%, O 49%"}, {"frequency_cm-1": 224, "symmetry": "Ag", "relative_intensity": null, "raman_active": true, "kinetic_energy": "F 68%, O 30%"}, {"frequency_cm-1": 245, "symmetry": "B3u (∥ a)", "relative_intensity": 3, "raman_active": false, "kinetic_energy": "F 94%"}, {"frequency_cm-1": 248, "symmetry": "B2u (∥ b)", "relative_intensity": 0, "raman_active": false, "kinetic_energy": "F 95%"}, {"frequency_cm-1": 258, "symmetry": "Ag", "relative_intensity": null, "raman_active": true, "kinetic_energy": "F 77%, V 19%"}, {"frequency_cm-1": 261, "symmetry": "B1g", "relative_intensity": null, "raman_active": true, "kinetic_energy": "F 76%, V 19%"}, {"frequency_cm-1": 277, "symmetry": "B2g", "relative_intensity": null, "raman_active": true, "kinetic_energy": "O 35%, F 33%, V 32%", "motion": "turns VO groups"}, {"frequency_cm-1": 279, "symmetry": "B3g", "relative_intensity": null, "raman_active": true, "kinetic_energy": "O 35%, F 34%, V 31%", "motion": "turns VO groups"}, {"frequency_cm-1": 292, "symmetry": "B1u (∥ c)", "relative_intensity": 52, "raman_active": false, "kinetic_energy": "F 42%, V 40%, O 18%"}, {"frequency_cm-1": 292, "symmetry": "Au", "relative_intensity": null, "raman_active": false, "kinetic_energy": "F 42%, V 40%, O 18%"}, {"frequency_cm-1": 299, "symmetry": "B3u (∥ a)", "relative_intensity": 9, "raman_active": false, "kinetic_energy": "F 55%, V 23%, O 22%"}, {"frequency_cm-1": 304, "symmetry": "B2u (∥ b)", "relative_intensity": 2, "raman_active": false, "kinetic_energy": "F 51%, O 29%, V 20%"}, {"frequency_cm-1": 309, "symmetry": "B3u (∥ a)", "relative_intensity": 7, "raman_active": false, "kinetic_energy": "F 69%, O 17%"}, {"frequency_cm-1": 328, "symmetry": "B1g", "relative_intensity": null, "raman_active": true, "kinetic_energy": "F 50%, O 26%, V 24%"}, {"frequency_cm-1": 331, "symmetry": "Ag", "relative_intensity": null, "raman_active": true, "kinetic_energy": "F 48%, O 26%, V 25%"}, {"frequency_cm-1": 331, "symmetry": "B2u (∥ b)", "relative_intensity": 5, "raman_active": false, "kinetic_energy": "F 63%, V 25%"}, {"frequency_cm-1": 363, "symmetry": "Ag", "relative_intensity": null, "raman_active": true, "kinetic_energy": "F 90%"}, {"frequency_cm-1": 364, "symmetry": "B1g", "relative_intensity": null, "raman_active": true, "kinetic_energy": "F 89%"}, {"frequency_cm-1": 475, "symmetry": "Ag", "relative_intensity": null, "raman_active": true, "kinetic_energy": "F 85%", "motion": "stretches V–F"}, {"frequency_cm-1": 483, "symmetry": "B3u (∥ a)", "relative_intensity": 41, "raman_active": false, "kinetic_energy": "F 83%, V 17%", "motion": "stretches V–F"}, {"frequency_cm-1": 484, "symmetry": "B1g", "relative_intensity": null, "raman_active": true, "kinetic_energy": "F 86%", "motion": "stretches V–F"}, {"frequency_cm-1": 490, "symmetry": "B2u (∥ b)", "relative_intensity": 3, "raman_active": false, "kinetic_energy": "F 83%, V 16%", "motion": "stretches V–F"}, {"frequency_cm-1": 495, "symmetry": "B3g", "relative_intensity": null, "raman_active": true, "kinetic_energy": "F 82%, V 17%", "motion": "stretches V–F"}, {"frequency_cm-1": 495, "symmetry": "B2g", "relative_intensity": null, "raman_active": true, "kinetic_energy": "F 82%, V 17%", "motion": "stretches V–F"}, {"frequency_cm-1": 496, "symmetry": "B1u (∥ c)", "relative_intensity": 100, "raman_active": false, "kinetic_energy": "F 83%, V 16%", "motion": "stretches V–F"}, {"frequency_cm-1": 496, "symmetry": "Au", "relative_intensity": null, "raman_active": false, "kinetic_energy": "F 83%, V 16%", "motion": "stretches V–F"}, {"frequency_cm-1": 538, "symmetry": "B2u (∥ b)", "relative_intensity": 66, "raman_active": false, "kinetic_energy": "F 64%, V 35%", "motion": "stretches V–F"}, {"frequency_cm-1": 542, "symmetry": "Ag", "relative_intensity": null, "raman_active": true, "kinetic_energy": "F 66%, V 34%", "motion": "stretches V–F"}, {"frequency_cm-1": 569, "symmetry": "B1g", "relative_intensity": null, "raman_active": true, "kinetic_energy": "F 64%, V 35%", "motion": "stretches V–F"}, {"frequency_cm-1": 590, "symmetry": "B3u (∥ a)", "relative_intensity": 22, "raman_active": false, "kinetic_energy": "F 61%, V 36%", "motion": "stretches V–F"}, {"frequency_cm-1": 1005, "symmetry": "B2u (∥ b)", "relative_intensity": 41, "raman_active": false, "kinetic_energy": "O 77%, V 23%", "motion": "stretches V–O"}, {"frequency_cm-1": 1026, "symmetry": "B3u (∥ a)", "relative_intensity": 62, "raman_active": false, "kinetic_energy": "O 75%, V 25%", "motion": "stretches V–O"}, {"frequency_cm-1": 1027, "symmetry": "Ag", "relative_intensity": null, "raman_active": true, "kinetic_energy": "O 75%, V 24%", "motion": "stretches V–O"}, {"frequency_cm-1": 1040, "symmetry": "B1g", "relative_intensity": null, "raman_active": true, "kinetic_energy": "O 75%, V 25%", "motion": "stretches V–O"}]}, "structure": {"cell": {"a": 8.601, "b": 11.533, "c": 3.88}, "sites": [["Rb", "4g", 0.0101, 0.2191, 0], ["V", "4h", 0.1928, 0.4827, 0.5], ["O", "4h", 0.1564, 0.0637, 0.5], ["F", "4g", 0.1656, 0.4658, 0], ["F", "4h", 0.0322, 0.6035, 0.5], ["F", "4h", 0.234, 0.8291, 0.5]], "relaxed_in": "r²SCAN+U (U = 1 eV on V)", "starting_structure": "a measured one from the Crystallography Open Database"}, "ground_state": {"method": "r²SCAN+U", "program": "dft", "energy_above_hull_meV_per_atom": 2, "magnetic_order": "antiferromagnetic"}, "notes_on_the_results": {"notes": ["The Born charges, as means over directions and each element's atoms, are 1.29 for Rb, 3.44 for V, −1.25 for O and −1.16 for F. A line's dipole needn't follow from the mean Born charges, since their principal values run from −2.21 to −0.70 for O and from −2.52 to −0.50 for F."]}, "run_times": {"this_property": ["r²SCAN+U finite-difference Γ-point phonons with their ground state (48 atoms, 24 k-points, spin-polarised): 51 min on 16 vCPUs (Intel Xeon).", "r²SCAN+U single point with Berry-phase polarisation, 49 runs (48 atoms, 4×4×4 k-mesh, spin-polarised): 68 s to 5.8 min each on 16 vCPUs, summing to 2.7 h.", "HSE06 single point (48 atoms, 12 k-points, spin-polarised): 28 min on 16 vCPUs (Intel Xeon).", "HSE06 DFPT permittivity and Born charges with their ground state (48 atoms, 12 k-points, further k-points of its own for the field's response, spin-polarised): 30 min on 32 vCPUs (Intel Xeon).", "Together these used 80 vCPU-hours."]}}